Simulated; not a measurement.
{"formula": "Zr3NbRu4", "space_group": "Pmmm", "property": "relaxed structure and formation energy", "method": {"name": "r²SCAN", "program": "dft", "known_error": "On alloys and other crystals with few anions or none in our tests, it missed measured formation enthalpies by 0.05 eV per atom and volumes by 1.5% on average. Its competing phases and elements may have used any of our builds. Put on one zero, their energies agreed within 0.13 meV per atom in nine of ten, but about one magnetic run in fifty ended in another state."}, "notes": ["A learned potential took the relaxation's first steps, and DFT finished it. No distortion of lower symmetry was looked for, except any that an order of spins or orbitals brings, so the crystal may be unstable against one.", "The hull is built from a list of measured and predicted phases of these elements, in the same method. Most of those were relaxed by a learned potential and then loosely by DFT, which in a few left the potential's cell as it was.", "In our tests the cohesive energies of 22 transition metals missed by 0.4 eV per atom on average, and a compound carries its elements' errors in proportion.", "The states at the Fermi level are averaged over about 0.1 eV.", "A label such as Zr1 counts that element's sites, in the structure's order.", "The formation energy is relative to ω-Zr (lower in r²SCAN than its usual form), bcc Nb and hcp Ru.", "Our list of phases has no other structure of this formula, so none was compared."], "structure": {"cell": {"a": 3.234, "b": 4.576, "c": 9.129}, "sites": [["Zr", "1a", 0, 0, 0], ["Zr", "2r", 0, 0.5, 0.2537], ["Nb", "1c", 0, 0, 0.5], ["Ru", "1f", 0.5, 0.5, 0], ["Ru", "1h", 0.5, 0.5, 0.5], ["Ru", "2s", 0.5, 0, 0.2568]], "relaxed_in": "r²SCAN", "before_relaxation": {"source": "a calculated one from the Alexandria database", "space_group": "Pmmm", "cell": {"a": 3.245, "b": 4.605, "c": 9.201}, "sites": [["Zr", "1a", 0, 0, 0], ["Zr", "2r", 0, 0.5, 0.2535], ["Nb", "1c", 0, 0, 0.5], ["Ru", "1f", 0.5, 0.5, 0], ["Ru", "1h", 0.5, 0.5, 0.5], ["Ru", "2s", 0.5, 0, 0.2568]]}}, "values": {"formation_energy_eV_per_atom": -0.589, "energy_above_hull_meV_per_atom": 28, "cohesive_energy_eV_per_atom": 6.68, "band_gap_eV": 0.0, "states_at_fermi_level_per_eV_per_atom": 0.5, "unenhanced_sommerfeld_coefficient_mJ_per_K2_per_mol_of_atoms": 1.17, "density_g_per_cm3": 9.48, "volume_Å3_per_atom": 16.88, "magnetic_order": "none", "dimensions_of_bonding": 3, "is_polar": false, "nearest_neighbours_Å": {"Nb–Ru": 2.75, "Zr–Ru": 2.77}, "neighbours": {"Zr1": "8 Ru (4 at 2.80 and 4 at 2.85 Å) and 6 Zr (2 at 3.23 and 4 at 3.26 Å)", "Zr2": "8 Ru (2 at 2.77, 4 at 2.80 and 2 at 2.82 Å), 2 Nb at 3.21 Å and 4 Zr (2 at 3.23 and 2 at 3.26 Å)", "Nb": "8 Ru (4 at 2.75 and 4 at 2.80 Å), 4 Zr at 3.21 Å and 2 Nb at 3.23 Å", "Ru1": "8 Zr (4 at 2.80 and 4 at 2.82 Å) and 6 Ru (2 at 3.23 and 4 at 3.28 Å)", "Ru2": "4 Zr at 2.77 Å, 4 Nb at 2.80 Å and 6 Ru (4 at 3.19 and 2 at 3.23 Å)", "Ru3": "2 Nb at 2.75 Å, 6 Zr (4 at 2.80 and 2 at 2.85 Å) and 6 Ru (2 at 3.19, 2 at 3.23 and 2 at 3.28 Å)"}, "lowest_mixture_of_other_formulas": [{"formula": "ZrRu", "space_group": "Pm-3m", "share_of_atoms": 0.75, "formation_energy_eV_per_atom": -0.72, "structure_is_from": "the Materials Project"}, {"formula": "NbRu", "space_group": "Immm", "share_of_atoms": 0.25, "formation_energy_eV_per_atom": -0.309, "structure_is_by_analogy": true}], "energy_above_that_mixture_meV_per_atom": 28}, "notes_on_the_results": {"notes": ["No lower state came from starting with parallel or opposed spins."]}, "run_times": {"relaxation_and_ground_state": ["The learned potential PET-MAD, first guess at the structure, which DFT may not use (8 atoms): 13 s on 4 vCPUs (AMD EPYC).", "r²SCAN single point, 11 runs (8 atoms): from 8 s to 26 s (both of those: 240 k-points, spin-polarised, light settings) on 4 vCPUs (AMD EPYC), summing to 2.6 min.", "r²SCAN single point, 4 runs (16 atoms, spin-polarised, light settings): from 12 s (120 k-points) to 22 s (126 k-points) on 16 vCPUs (AMD EPYC), summing to 67 s.", "r²SCAN relaxation (8 atoms, 288 k-points, 5 steps): 10 s on 16 vCPUs (AMD EPYC).", "r²SCAN single point with band energies (8 atoms, 324 k-points, bands at 269 k-points): 9 s on 16 vCPUs (AMD EPYC).", "Together these used 34 vCPU-minutes."]}}